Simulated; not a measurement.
{"molecule": "TiCl2(NMe2)2", "what": "How dichlorobis(dimethylamido)titanium ionises, takes up an electron and breaks into ions, in the gas", "formula": "C4H12Cl2N2Ti", "ligands": {"NMe2": "dimethylamido"}, "about": "Each species is calculated as one molecule in vacuum, in its lowest form found. Molecules are chosen to fill series, and some have never been made.", "series": ["The ions of MCl2(NMe2)2, in the gas", "The ions of Ti(NMe2)2X2, in the gas", "The ions of TiCl2X2, in the gas", "The ions of TiClₙ(NMe2)2, in the gas", "The ions of TiCl₄₋ₙ(NMe2)ₙ, in the gas", "The ions of TiCl2(NMe2)ₙ, in the gas", "Ions by the loss of Cl from MCl2(NMe2)2, in the gas", "Ions by the loss of X from Ti(NMe2)2X2, in the gas", "Ions by the loss of Cl from TiCl2X2, in the gas", "Ions by the loss of Cl from TiCl₄₋ₙ(NMe2)ₙ, in the gas", "Ions by the loss of Cl from TiCl2(NMe2)ₙ, in the gas", "Ions by the loss of NMe2 from MCl2(NMe2)2, in the gas", "Ions by the loss of NMe2 from Ti(NMe2)2X2, in the gas", "Ions by the loss of X from TiCl2X2, in the gas", "Ions by the loss of NMe2 from TiClₙ(NMe2)2, in the gas", "Ions by the loss of NMe2 from TiCl₄₋ₙ(NMe2)ₙ, in the gas"], "method": {"program": "PySCF 2.15.1, with density fitting. Our own code converges most of its orbitals, by direct minimisation, moves the atoms, and does some of its sums in a faster order.", "structures": "Relaxed in ωB97X-D3(BJ) and def2-TZVP (def2-SVP on C and H past 12 atoms), with core potentials beyond Kr, and with diffuse s and p functions for an anion. Differences of its forces gave the harmonic vibrations. Hirshfeld's charges and spins rest on spherical, spin-restricted Hartree–Fock atoms in their ground configurations, with fractional fillings.", "search": "A neutral's shapes, conformers and spins were searched with the learned potential OrbMol-v2, and then with DFT. Each ion was relaxed in its likely spins, first in def2-SVP, from the neutral's structure, from forms that the potential proposed and, with up to 8 atoms, from stretched and bent ones. NMe2⁺ also started with a hydrogen moved on to the radical's N, O or S. An ion is given in the lowest form that any start reached, even if its bonds changed. Other isomers weren't searched for, and may lie lower.", "energies": "Differences of single points on those structures, with all electrons and scalar relativity (X2C), in x2c-TZVPPall with diffuse s, p and d functions (on H, x2c-TZVPall with a diffuse s). Each electronic state is the lowest found in ωB97X-D3(BJ), and the other methods start from it. Open shells are unrestricted, and so is a singlet where that was found to lower it. The main method is ωB97M-V, whose VV10 term is added after convergence, and B2GP-PLYP is a double hybrid. Each species has the spin that is lowest in ωB97M-V, unless all three other functionals put another lower. PBE0, and r²SCAN more so, tend to spread a hole or an extra electron too widely, which makes such ions too stable. An anion counts only if it holds its electron, in ωB97M-V and at its own structure, since the energy of one that doesn't depends on the basis.", "shared_terms": "Every method's value includes the same spin–orbit shift, from two-component X2C with Boettger's screening, in a split-valence basis, with 30% exact and 70% non-collinear Slater exchange, whose spin part is scaled where a transition metal's spin would otherwise change. In tests that scaling itself lowered a state by up to 0.14 eV (2% of an ionisation energy), and which states had it isn't recorded. The shift can also miss much of a degenerate level's lowering, which matters most in small radicals of heavy metals. Adiabatic values and thresholds are for 0 K, with the same unscaled zero-point energies. Vertical ones have none. An affinity is positive where the anion lies below the neutral.", "neutrals_whose_search_was_refined_in_PBE0-D3(BJ)_in_dft": ["TiCl2(NMe2)2", "TiCl(NMe2)2", "TiCl2(NMe2)", "NMe2"]}, "checks_against_measurements": ["On 24 measured vertical ionisation energies of transition metals' compounds (d⁰ and d¹⁰ halides and oxides, metallocenes and two carbonyls), ωB97M-V is off by a mean of 0.22 eV (2.3%), which passes the limit of 5% that was set beforehand, as do its trends. It had no case like this one, so this counts as unchecked.", "On 23 measured adiabatic ionisation energies of transition metals' compounds (small oxides, carbonyls, Cp compounds and three monofluorides), ωB97M-V is off by a mean of 0.22 eV (2.9%), which passes the limit of 5% that was set beforehand, as do its trends. It had no case like this one, so this counts as unchecked.", "On 36 measured adiabatic electron affinities of transition metals' compounds (mostly oxides and carbonyls, with only two halides), ωB97M-V is off by a mean of 0.20 eV (9.8%), which passes the limit of 12% that was set beforehand, as do its trends. It had no case like this one, so this counts as unchecked.", "On 14 measured vertical detachment energies (two thirds of them of metal halides' closed-shell anions), ωB97M-V is off by a mean of 0.13 eV (2.7%), but that is too few to judge. It gave no value for 1 more. Its mean signed error is -2.0%, and its largest is 0.22 eV. Its differences between related molecules are 17% off, and 5 of the 5 that are clearly not zero have the right sign. The other methods' mean errors are PBE0-D3(BJ) 11.1% on 14, r²SCAN-D4 15.0% on 14, B2GP-PLYP-D3(BJ) 5.4% on 14, CCSD(T) 1.2% on 14.", "On 16 measured thresholds of dissociative ionisation (of halomethanes, three hydrides and three carbonyls), ωB97M-V is off by a mean of 0.25 eV (2.1%), which passes the limit of 3% that was set beforehand, as do its trends. It had no case like this one, so this counts as unchecked.", "Vertical affinities and the other thresholds have no check of their own."], "check_of_the_search": "120 of these molecules, of up to 25 atoms, were drawn at random and calculated again from other starts, with twice the search. Of 63 main-group ones, 59 kept their ionisation energies and adiabatic affinity within 0.05 eV (about 0.5% of an ionisation energy), and in 1 a value changed by over 0.2 eV or only one search found the ion. Of 57 with a transition metal, 54 kept their ionisation energies and adiabatic affinity within 0.05 eV (about 0.5% of an ionisation energy), and in none a value changed by over 0.2 eV or only one search found the ion.", "check_in_a_second_code": "Psi4 1.11 repeated ωB97M-V's single points for 56 small molecules drawn at random, from its own first guess and with no search for the electronic state. Of 99 adiabatic ionisation energies and affinities, 88 agree within 0.02 eV (about 0.2% of an ionisation energy, or 1% of an affinity), and 9 differ by over 0.1 eV. In 8 of those Psi4's total energies are the higher, as they would be if it stopped in a higher state. The median difference is 0.3 meV. ", "doubts": ["For 53 smaller compounds of Ti(IV), ωB97M-V's adiabatic affinities were a median 0.24 eV (14%) above CCSD(T)'s, its covalent bond energies 0.31 eV (8%) below, and its thresholds of attachment 0.37 eV (15%) below. The double hybrid's medians were within about 0.1 eV.", "Some of these results are doubtful; see the notes after them."], "ionisation": {"vertical_ionisation_energy": {"eV": {"ωB97M-V": 8.64, "PBE0-D3(BJ)": 8.45, "r²SCAN-D4": 8.31, "B2GP-PLYP-D3(BJ)": 8.61}, "agreement": "They agree on its sign, and span 0.33 eV (4% of ωB97M-V's).", "of_which_eV": {"spin–orbit": 0.0}}, "adiabatic_ionisation_energy": {"eV": {"ωB97M-V": 7.91, "PBE0-D3(BJ)": 7.69, "r²SCAN-D4": 7.56, "B2GP-PLYP-D3(BJ)": 8.22}, "agreement": "They agree on its sign, and span 0.66 eV (8% of ωB97M-V's).", "of_which_eV": {"zero-point": -0.05, "spin–orbit": 0.0}}, "the_ion's_relaxation_from_the_neutral's_structure_in_ωB97M-V_eV": -0.67, "the_orbital_that_is_emptied_in_ωB97M-V": {"percent_on": {"N 2p": 60, "H 1s": 15, "Ti 3d": 11, "Cl 3p": 9}, "rms_radius_Å": 1.7, "without_that_electron_it_is_a": "doublet"}}, "attachment": {"vertical_electron_affinity": {"eV": {"ωB97M-V": 0.9, "PBE0-D3(BJ)": 0.73, "r²SCAN-D4": 0.46, "B2GP-PLYP-D3(BJ)": 0.46}, "agreement": "They agree on its sign, and span 0.44 eV (49% of ωB97M-V's).", "of_which_eV": {"spin–orbit": 0.0}}, "adiabatic_electron_affinity": {"eV": {"ωB97M-V": 1.64, "PBE0-D3(BJ)": 1.43, "r²SCAN-D4": 1.13, "B2GP-PLYP-D3(BJ)": 1.17}, "agreement": "They agree on its sign, and span 0.51 eV (31% of ωB97M-V's).", "of_which_eV": {"zero-point": 0.09, "spin–orbit": 0.0}}, "anion's_vertical_detachment_energy": {"eV": {"ωB97M-V": 2.08, "PBE0-D3(BJ)": 1.85, "r²SCAN-D4": 1.46, "B2GP-PLYP-D3(BJ)": 1.54}, "agreement": "They agree on its sign, and span 0.62 eV (30% of ωB97M-V's).", "of_which_eV": {"spin–orbit": 0.0}}, "the_ion's_relaxation_from_the_neutral's_structure_in_ωB97M-V_eV": -0.64, "the_extra_electron's_orbital_in_the_relaxed_anion_in_ωB97M-V": {"percent_on": {"Ti 3d": 85, "Cl 3p": 7, "beyond the free atoms' filled and partly filled shells": 6}, "rms_radius_Å": 1.2, "without_that_electron_it_is_a": "singlet"}}, "breaking": {"a_threshold_is": "The least energy that an electron has to bring, for two parts at rest in their lowest forms. An ion can appear later than that, since no barrier or rate of breaking is calculated, and attachment happens only at the molecule's resonances, which aren't calculated either. A negative threshold means that the step gives out energy. To break a bond into neutrals or an ion pair, an electron usually has to excite the molecule first, which can take several eV more than the energy given. Only the breaks that are listed were calculated, and another, such as one within a ligand or the loss of H2 or HX, may need less.", "breaks": [{"parts": [{"species": "TiCl(NMe2)2", "name": "chlorobis(dimethylamido)titanium", "spins": {"TiCl(NMe2)2": "doublet", "TiCl(NMe2)2⁺": "singlet", "TiCl(NMe2)2⁻": "triplet"}, "in_ωB97M-V_eV": {"adiabatic ionisation energy": 6.67, "adiabatic electron affinity": 0.62}}, {"species": "Cl", "name": "chlorine atom", "spins": {"Cl": "doublet", "Cl⁺": "triplet", "Cl⁻": "singlet"}, "in_ωB97M-V_eV": {"adiabatic ionisation energy": 12.99, "adiabatic electron affinity": 3.59}}], "thresholds": [{"bond dissociation energy at 0 K": "TiCl2(NMe2)2 → TiCl(NMe2)2 + Cl", "eV": {"ωB97M-V": 4.38, "PBE0-D3(BJ)": 4.47, "r²SCAN-D4": 4.74, "B2GP-PLYP-D3(BJ)": 4.76}, "agreement": "They agree on its sign, and span 0.38 eV (9% of ωB97M-V's).", "of_which_eV": {"zero-point": -0.07, "spin–orbit": -0.04}}, {"dissociative ionisation": "e⁻ + TiCl2(NMe2)2 → TiCl(NMe2)2⁺ + Cl + 2 e⁻", "eV": {"ωB97M-V": 11.04, "PBE0-D3(BJ)": 10.98, "r²SCAN-D4": 11.03, "B2GP-PLYP-D3(BJ)": 10.97}, "agreement": "They agree on its sign, and span 0.07 eV (1% of ωB97M-V's).", "of_which_eV": {"zero-point": -0.02, "spin–orbit": -0.04}, "dissociation_energy_of_TiCl2(NMe2)2⁺_into_these_in_ωB97M-V_eV": 3.13}, {"dissociative ionisation": "e⁻ + TiCl2(NMe2)2 → TiCl(NMe2)2 + Cl⁺ + 2 e⁻", "eV": {"ωB97M-V": 17.36, "PBE0-D3(BJ)": 17.44, "r²SCAN-D4": 17.77, "B2GP-PLYP-D3(BJ)": 17.65}, "agreement": "They agree on its sign, and span 0.41 eV (2% of ωB97M-V's).", "of_which_eV": {"zero-point": -0.07, "spin–orbit": -0.01}, "dissociation_energy_of_TiCl2(NMe2)2⁺_into_these_in_ωB97M-V_eV": 9.45}, {"dissociative attachment": "e⁻ + TiCl2(NMe2)2 → TiCl(NMe2)2⁻ + Cl", "eV": {"ωB97M-V": 3.75, "PBE0-D3(BJ)": 3.89, "r²SCAN-D4": 4.27, "B2GP-PLYP-D3(BJ)": 4.31}, "agreement": "They agree on its sign, and span 0.56 eV (15% of ωB97M-V's).", "of_which_eV": {"zero-point": -0.18, "spin–orbit": -0.04}, "dissociation_energy_of_TiCl2(NMe2)2⁻_into_these_in_ωB97M-V_eV": 5.39}, {"dissociative attachment": "e⁻ + TiCl2(NMe2)2 → TiCl(NMe2)2 + Cl⁻", "eV": {"ωB97M-V": 0.79, "PBE0-D3(BJ)": 0.95, "r²SCAN-D4": 1.17, "B2GP-PLYP-D3(BJ)": 1.25}, "agreement": "They agree on its sign, and span 0.46 eV (58% of ωB97M-V's).", "of_which_eV": {"zero-point": -0.07, "spin–orbit": 0.0}, "dissociation_energy_of_TiCl2(NMe2)2⁻_into_these_in_ωB97M-V_eV": 2.43}, {"ion pair": "e⁻ + TiCl2(NMe2)2 → TiCl(NMe2)2⁺ + Cl⁻ + e⁻", "eV": {"ωB97M-V": 7.46, "PBE0-D3(BJ)": 7.46, "r²SCAN-D4": 7.46, "B2GP-PLYP-D3(BJ)": 7.46}, "agreement": "They agree on its sign, and span 0.00 eV (0% of ωB97M-V's).", "of_which_eV": {"zero-point": -0.02, "spin–orbit": 0.0}}]}, {"parts": [{"species": "TiCl2(NMe2)", "name": "dichloro(dimethylamido)titanium", "spins": {"TiCl2(NMe2)": "doublet", "TiCl2(NMe2)⁺": "singlet", "TiCl2(NMe2)⁻": "triplet"}, "in_ωB97M-V_eV": {"adiabatic ionisation energy": 7.77, "adiabatic electron affinity": 1.25}}, {"species": "NMe2", "name": "dimethylaminyl radical", "spins": {"NMe2": "doublet", "NMe2⁺": "singlet", "NMe2⁻": "singlet"}, "in_ωB97M-V_eV": {"adiabatic ionisation energy, to NMe2⁺ (rearranged)": 5.76, "adiabatic electron affinity": 0.47}, "notes": ["NMe2⁺ has 1 stretched or broken C–H bond (1.97 Å) and 1 new N–H contact at a bonding distance (1.02 Å).", "In the search's def2-SVP, the lowest form with the neutral's bonds is a triplet 3.2 eV higher, which may not be a minimum."]}], "thresholds": [{"bond dissociation energy at 0 K": "TiCl2(NMe2)2 → TiCl2(NMe2) + NMe2", "eV": {"ωB97M-V": 2.97, "PBE0-D3(BJ)": 3.04, "r²SCAN-D4": 3.19, "B2GP-PLYP-D3(BJ)": 3.43}, "agreement": "They agree on its sign, and span 0.46 eV (15% of ωB97M-V's).", "of_which_eV": {"zero-point": -0.14, "spin–orbit": 0.0}}, {"dissociative ionisation": "e⁻ + TiCl2(NMe2)2 → TiCl2(NMe2)⁺ + NMe2 + 2 e⁻", "eV": {"ωB97M-V": 10.75, "PBE0-D3(BJ)": 10.65, "r²SCAN-D4": 10.56, "B2GP-PLYP-D3(BJ)": 10.77}, "agreement": "They agree on its sign, and span 0.21 eV (2% of ωB97M-V's).", "of_which_eV": {"zero-point": -0.12, "spin–orbit": 0.0}, "dissociation_energy_of_TiCl2(NMe2)2⁺_into_these_in_ωB97M-V_eV": 2.83}, {"dissociative ionisation": "e⁻ + TiCl2(NMe2)2 → TiCl2(NMe2) + NMe2⁺ (rearranged) + 2 e⁻", "eV": {"ωB97M-V": 8.73, "PBE0-D3(BJ)": 8.92, "r²SCAN-D4": 9.19, "B2GP-PLYP-D3(BJ)": 9.16}, "agreement": "They agree on its sign, and span 0.46 eV (5% of ωB97M-V's).", "of_which_eV": {"zero-point": 0.0, "spin–orbit": 0.0}, "dissociation_energy_of_TiCl2(NMe2)2⁺_into_these_in_ωB97M-V_eV": 0.81}, {"dissociative attachment": "e⁻ + TiCl2(NMe2)2 → TiCl2(NMe2)⁻ + NMe2", "eV": {"ωB97M-V": 1.72, "PBE0-D3(BJ)": 1.88, "r²SCAN-D4": 2.21, "B2GP-PLYP-D3(BJ)": 2.37}, "agreement": "They agree on its sign, and span 0.65 eV (38% of ωB97M-V's).", "of_which_eV": {"zero-point": -0.21, "spin–orbit": 0.0}, "dissociation_energy_of_TiCl2(NMe2)2⁻_into_these_in_ωB97M-V_eV": 3.36}, {"dissociative attachment": "e⁻ + TiCl2(NMe2)2 → TiCl2(NMe2) + NMe2⁻", "eV": {"ωB97M-V": 2.5, "PBE0-D3(BJ)": 2.64, "r²SCAN-D4": 2.79, "B2GP-PLYP-D3(BJ)": 2.96}, "agreement": "They agree on its sign, and span 0.46 eV (18% of ωB97M-V's).", "of_which_eV": {"zero-point": -0.22, "spin–orbit": 0.0}, "dissociation_energy_of_TiCl2(NMe2)2⁻_into_these_in_ωB97M-V_eV": 4.14}, {"ion pair": "e⁻ + TiCl2(NMe2)2 → TiCl2(NMe2)⁻ + NMe2⁺ (rearranged) + e⁻", "eV": {"ωB97M-V": 7.48, "PBE0-D3(BJ)": 7.77, "r²SCAN-D4": 8.2, "B2GP-PLYP-D3(BJ)": 8.1}, "agreement": "They agree on its sign, and span 0.72 eV (10% of ωB97M-V's).", "of_which_eV": {"zero-point": -0.06, "spin–orbit": 0.0}}]}], "notes": ["In ωB97M-V the lowest dissociative ionisation here is e⁻ + TiCl2(NMe2)2 → TiCl2(NMe2) + NMe2⁺ (rearranged) + 2 e⁻, at 8.73 eV. It's the lowest in the other methods too.", "Of the thresholds given, the lowest whose ion keeps its own bonds is e⁻ + TiCl2(NMe2)2 → TiCl2(NMe2)⁺ + NMe2 + 2 e⁻, at 10.75 eV.", "In ωB97M-V the lowest dissociative attachment here is e⁻ + TiCl2(NMe2)2 → TiCl(NMe2)2 + Cl⁻, at 0.79 eV. It's the lowest in the other methods too."]}, "structures": [{"species": "TiCl2(NMe2)2", "spin": "singlet", "in_ωB97X-D3(BJ)": {"parts": [{"part": "Ti", "count": 1, "Hirshfeld_charge_e": 0.45}, {"part": "Cl", "count": 1, "distances_Å": {"Ti–Cl": 2.242}, "Hirshfeld_charge_e": -0.23}, {"part": "Cl", "count": 1, "distances_Å": {"Ti–Cl": 2.23}, "Hirshfeld_charge_e": -0.21}, {"part": "NMe2", "count": 2, "distances_Å": {"Ti–N": 1.837}, "Hirshfeld_charge_e": 0.01}], "angles_degrees": {"Cl–Ti–Cl": [113], "Cl–Ti–N": [108, 109, 110, 111], "N–Ti–N": [106]}, "zero_point_energy_eV": 4.575, "atoms_Å": "Ti 0.000 0.000 0.000; Cl 2.241 -0.026 0.064; Cl -0.813 1.522 -1.413; C -0.055 -2.782 0.292; N -0.657 -1.664 -0.419; C -1.662 -2.035 -1.398; H 0.687 -2.422 1.023; H 0.466 -3.461 -0.406; H -0.822 -3.360 0.838; H -1.232 -2.703 -2.166; H -2.055 -1.139 -1.896; H -2.502 -2.565 -0.913; C -0.157 1.660 2.175; N -0.617 0.366 1.695; C -1.457 -0.359 2.623; H 0.469 2.158 1.415; H 0.457 1.550 3.087; H -1.009 2.328 2.393; H -2.368 0.220 2.862; H -0.923 -0.557 3.570; H -1.764 -1.319 2.186"}}, {"species": "TiCl2(NMe2)2⁺", "spin": "doublet", "⟨S²⟩_in_ωB97M-V": 0.83, "starts_relaxed": {"by the learned potential": 28, "by DFT": 3}, "in_ωB97X-D3(BJ)": {"parts": [{"part": "Ti", "count": 1, "Hirshfeld_charge_e": 0.52, "Hirshfeld_spin": -0.21}, {"part": "Cl", "count": 2, "distances_Å": {"Ti–Cl": 2.166}, "Hirshfeld_charge_e": -0.09, "Hirshfeld_spin": 0.01}, {"part": "NMe2", "count": 1, "distances_Å": {"Ti–N": 1.85}, "Hirshfeld_charge_e": 0.25, "Hirshfeld_spin": 0.39}, {"part": "NMe2", "count": 1, "distances_Å": {"Ti–N": 1.996}, "Hirshfeld_charge_e": 0.4, "Hirshfeld_spin": 0.81}], "angles_degrees": {"Cl–Ti–Cl": [117], "Cl–Ti–N": [108, 113], "N–Ti–N": [95]}, "zero_point_energy_eV": 4.521, "atoms_Å": "Ti 0.000 0.000 0.000; Cl -1.893 0.299 1.009; Cl 1.803 0.268 1.170; C -1.117 1.255 -2.379; N 0.077 0.858 -1.637; C 1.336 1.231 -2.275; H -1.137 2.352 -2.490; H -1.096 0.802 -3.384; H -2.027 0.936 -1.855; H 1.385 2.327 -2.386; H 2.193 0.899 -1.676; H 1.392 0.776 -3.278; C 1.257 -2.549 -1.030; N 0.021 -1.844 -0.764; C -1.190 -2.569 -1.087; H 2.127 -1.915 -0.817; H 1.304 -3.449 -0.391; H 1.277 -2.883 -2.082; H -2.078 -1.944 -0.931; H -1.260 -3.460 -0.436; H -1.149 -2.920 -2.132"}}, {"species": "TiCl2(NMe2)2⁻", "spin": "doublet", "⟨S²⟩_in_ωB97M-V": 0.75, "starts_relaxed": {"by the learned potential": 28, "by DFT": 2}, "in_ωB97X-D3(BJ)": {"parts": [{"part": "Ti", "count": 1, "Hirshfeld_charge_e": 0.34, "Hirshfeld_spin": 0.9}, {"part": "Cl", "count": 2, "distances_Å": {"Ti–Cl": 2.355}, "Hirshfeld_charge_e": -0.38, "Hirshfeld_spin": 0.03}, {"part": "NMe2", "count": 2, "distances_Å": {"Ti–N": 1.937}, "Hirshfeld_charge_e": -0.29, "Hirshfeld_spin": 0.03}], "angles_degrees": {"Cl–Ti–Cl": [113], "Cl–Ti–N": [108, 110, 111], "N–Ti–N": [106]}, "zero_point_energy_eV": 4.484, "atoms_Å": "Ti 0.000 0.000 0.000; Cl 0.070 0.910 -2.171; Cl 0.067 1.632 1.697; C 1.470 -2.304 1.226; N 1.478 -1.221 0.276; C 2.787 -0.990 -0.285; H 1.775 -3.270 0.764; H 2.163 -2.125 2.079; H 0.459 -2.437 1.643; H 2.753 -0.152 -1.001; H 3.545 -0.742 0.492; H 3.169 -1.879 -0.836; C -2.868 -0.526 0.599; N -1.608 -1.069 0.152; C -1.739 -2.403 -0.376; H -3.621 -0.474 -0.219; H -2.726 0.493 0.993; H -3.320 -1.135 1.413; H -2.125 -3.120 0.384; H -0.760 -2.775 -0.719; H -2.436 -2.449 -1.242"}}], "notes_on_the_results": {"doubts": ["In the reference determinant of B2GP-PLYP-D3(BJ), TiCl2(NMe2)2⁺ is a mixture of spins (⟨S²⟩ is 1.12, against 0.75 for a pure doublet), which makes B2GP-PLYP-D3(BJ) less sure.", "The singlet of TiCl(NMe2)2⁻ lies too close to its triplet to be sure of its spin."]}, "run_times": ["ωB97X-D3(BJ) relaxations of a neutral species, with its vibrations, and its single points in four functionals and with spin–orbit coupling, and its ions at that structure, its Hartree–Fock orbitals and its dipole in small fields, in PySCF, 3 runs (12 to 21 atoms): 1,439 to 3,292 s each on 8 vCPUs (AMD EPYC).", "search over the ions' shapes, conformers and spins, with the learned potential OrbMol-v2, 4 runs (9 to 21 atoms): 54 to 127 s each on 4 vCPUs (AMD EPYC, Intel Xeon).", "ωB97X-D3(BJ) relaxations of a cation, with its vibrations, and its single points in four functionals and with spin–orbit coupling, in PySCF, 3 runs (12 to 21 atoms): 671 to 2,657 s each on 8 vCPUs (AMD EPYC, Intel Xeon).", "ωB97X-D3(BJ) relaxations of an anion, with its vibrations, and its single points in four functionals and with spin–orbit coupling, in PySCF, 3 runs (12 to 21 atoms): 1,331 to 3,642 s each on 8 vCPUs (AMD EPYC).", "ωB97X-D3(BJ) relaxations of a neutral species, with its vibrations, and its single points in four functionals and with spin–orbit coupling, and its ions at that structure, its Hartree–Fock orbitals and its dipole in small fields, in PySCF, 2 runs (1 to 9 atoms): 20 to 333 s each on 4 vCPUs (AMD EPYC).", "ωB97X-D3(BJ) relaxations of a cation, with its vibrations, and its single points in four functionals and with spin–orbit coupling, in PySCF, 2 runs (1 to 9 atoms): 14 to 185 s each on 4 vCPUs (AMD EPYC, Intel Xeon).", "ωB97X-D3(BJ) relaxations of an anion, with its vibrations, and its single points in four functionals and with spin–orbit coupling, in PySCF, 2 runs (1 to 9 atoms): 13 to 236 s each on 4 vCPUs (AMD EPYC)."]}